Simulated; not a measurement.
{"formula": "Sc5Pt2", "space_group": "Ibam", "property": "plasma frequency and Fermi velocity", "method": {"name": "r²SCAN", "program": "The DFT code and BoltzTraP2 26.3.1", "known_error": "In our tests on 28 metals, its plasma frequencies missed the measured ones by 13% in the median and were mostly too high, most of all in the magnets Fe and FeSn, at 1.7 and 2.6 times the measured."}, "notes": ["BoltzTraP2 interpolated the bands from 795 irreducible k-points. The sums over the Fermi surface are at 300 K, without spin–orbit coupling. The plasma frequency is Drude's, unscreened. All electrons are taken to have one mean free path λ, which isn't calculated. Correlations that make electrons heavier are left out."], "values": {"plasma_frequency_eV": 1.95, "rms_fermi_velocity_1e5_m_per_s": 1.7, "resistivity_times_mean_free_path_1e-16_ohm_m2": 24.7, "lowest_plasma_frequency_eV": 1.65, "highest_plasma_frequency_eV": 2.34, "resistivity_times_mean_free_path_along_best_axis_1e-16_ohm_m2": 17.5, "resistivity_times_mean_free_path_along_worst_axis_1e-16_ohm_m2": 32.2}, "structure": {"cell": {"a": 6.59, "b": 13.698, "c": 6.358}, "sites": [["Sc", "4a", 0, 0, 0.25], ["Sc", "8g", 0, 0.2302, 0.25], ["Sc", "8j", 0.148, 0.4132, 0], ["Pt", "8j", 0.247, 0.6243, 0]], "relaxed_in": "r²SCAN", "starting_structure": "a calculated one from the Alexandria database"}, "ground_state": {"method": "r²SCAN", "program": "dft", "energy_above_hull_meV_per_atom": 25, "magnetic_order": "none"}, "notes_on_the_results": {"notes": ["The plasma frequency is 2.34 eV along a, 1.80 along c and 1.65 along b, with a root mean square of 1.95. On their own k-mesh, these sums have 1.03 states per eV and atom at the Fermi level.", "The resistivity times λ is 17.5 × 10⁻¹⁶ Ω m² along a, 29.9 along c and 32.2 along b, with a harmonic mean of 24.7."]}, "run_times": {"this_property": ["r²SCAN single point with band energies, 7 runs (14 atoms, 147 k-points): from 9 s (bands at 54 k-points) to 47 s (bands at 795 k-points) on 16 vCPUs (AMD EPYC), summing to 3.6 min.", "BoltzTraP2, band interpolation and Boltzmann transport, 4 runs (14 atoms): from 3 s (9 bands, 54 irreducible k-points) to 4 s (10 bands, 795 irreducible k-points) on 4 vCPUs (AMD EPYC), summing to 15 s.", "Together these used 58 vCPU-minutes."]}}